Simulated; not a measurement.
{"formula": "Nb3Sb", "space_group": "Pm-3n", "property": "vacancy", "of": {"defect": "Nb vacancy", "charge": 0}, "method": {"name": "r²SCAN supercell, relaxed in a fixed cell", "program": "dft", "known_error": "In 25 pure metals the vacancy's energy was 0.3 eV from the measured one on average and up to 1.1 eV off; no alloy or metallic compound was checked, and of magnetic compounds only two oxides, whose O vacancies were 0.3 and 0.9 eV too high."}, "notes": ["It is in a supercell of 64 atoms that repeats every 10.6 Å.", "In the compound the chemical potential of Nb is at most its element's, and wherever it is lower, the vacancy costs less by as much.", "The values leave out spin–orbit coupling."], "values": {"formation_energy_with_its_atom_put_in_its_element_eV": 2.54, "the_same_with_no_atom_moved_eV": 2.59, "element_as": "bcc Nb (space group Im-3m)", "change_of_net_moment_muB": 0.0}, "structure": {"cell": {"a": 5.281}, "sites": [["Nb", "6c", 0.25, 0, 0.5], ["Sb", "2a", 0, 0, 0]], "relaxed_in": "r²SCAN", "starting_structure": "a measured one from the Crystallography Open Database"}, "ground_state": {"method": "r²SCAN", "program": "dft", "energy_above_hull_meV_per_atom": 0, "magnetic_order": "none"}, "notes_on_the_results": {"notes": ["Relaxing moves the nearest atoms: 2 Nb by 0.04 Å inwards; 4 Sb by 0.03 Å inwards.", "A learned potential (PET-OMat) gave DFT its first guess, and found no other low minimum by pushing the atoms around this vacancy."]}, "run_times": {"this_property": ["The learned potential PET-OMat, relaxations of a supercell with a vacancy (63 atoms, 1 defect position): 25 s on 16 vCPUs (Intel Xeon).", "r²SCAN relaxation in a fixed cell, 2 runs (3×3×3 k-mesh, 4 steps): 55 s (64 atoms) and 70 s (63 atoms) on 16 vCPUs (Intel Xeon).", "r²SCAN single point, 4 runs (63 atoms): from 43 s (3×3×3 k-mesh) to 1.8 min (3×3×3 k-mesh, spin-polarised) on 16 vCPUs (Intel Xeon), summing to 5.3 min.", "r²SCAN single point, 2 runs (8 atoms): 6 s (6×6×6 k-mesh) and 13 s (1,024 k-points) on 4 vCPUs (Intel Xeon).", "Together these used 2.1 vCPU-hours.", "Its runs, timed or not, include those on the perfect crystal, but not any shared ones behind its element's energy."]}}